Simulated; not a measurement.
{"formula": "CeRuB2", "space_group": "Pnma", "property": "optical response and colour of a metal", "method": {"name": "r²SCAN", "program": "dft", "known_error": "In our tests on 21 metals, its reflectance near 633 nm missed the measured one by 4 percentage points in the median, but by 19 to 28 in copper, TiN and AuAl₂, and in an earlier test by 38 in VN."}, "notes": ["The spectrum is that of independent particles, without local fields or spin–orbit coupling. The free electrons' damping isn't calculated, but taken as 0.1 eV. The transitions between bands are smeared by 0.1 eV, and their lifetimes, which would smooth peaks and dips, are left out.", "A reflectance is a flat surface's at normal incidence, and the colour is that of its mirror reflection in daylight. They and ε are means over polarisations. The film is free-standing and has that mean ε, and the sunlight is AM1.5G. The sphere is far smaller than the wavelength, and a value for a range is a mean over photon energy.", "Correlation, which makes the electrons of a narrow f band heavier, is left out, so the real plasma energies are probably lower. r²SCAN misplaces the f levels of Ce, so the transitions from or to them are unreliable.", "The remaining notes are on the crystal's structure and ground state.", "r²SCAN leaves the 4f electron of trivalent Ce at the Fermi level, which can make an insulator a metal. A partly filled 4f shell has several states in r²SCAN, and a calculation can end in one that is up to 0.1 eV per atom above the lowest."], "caution": "Some of these results are doubtful; see the notes after them.", "structure": {"cell": {"a": 5.903, "b": 5.377, "c": 6.452}, "sites": [["Ce", "4c", 0.002, 0.25, 0.1548], ["Ru", "4c", 0.3077, 0.25, 0.8169], ["B", "8d", 0.1222, 0.0897, 0.5388]], "relaxed_in": "r²SCAN", "starting_structure": "a calculated one from the Materials Project"}, "values": {"unscreened_plasma_energy_of_free_electrons_eV": null, "polarisation_of_plasmon_and_onset": "none, as they are those of the mean ε", "lowest_plasmon_eV": null, "interband_onset_eV": null, "reflectance_percent": {"450 nm": 50, "550 nm": 49, "633 nm": 51, "650 nm": 51}, "permittivity_at_633_nm": {"ε1": 7.8, "ε2": 22}, "interband_ε2": {"0.5 eV": 28, "0.75 eV": 31, "1 eV": 40, "1.25 eV": 36, "1.5 eV": 28, "2 eV": 21, "3 eV": 19, "5 eV": 11}, "colour_CIELAB": {"L*": 76, "a*": 0, "b*": 0, "C*": 0}, "sunlight_absorbed_by_an_opaque_piece_percent": 46, "daylight_through_a_10_nm_film_percent": 21, "width_of_hyperbolic_range_eV": 0.0, "absorption_of_a_small_sphere_in_water_um2_per_um3": {"400 to 700 nm": 11, "700 to 1350 nm": 3.8}, "mean_interband_ε2_from_800_to_2500_nm": 33}, "ground_state": {"method": "r²SCAN", "program": "dft", "energy_above_hull_meV_per_atom": 0, "magnetic_order": "none"}, "notes_on_the_results": {"notes": ["In this method it is a semimetal, whose few free carriers depend on how the Fermi level is smeared. Their plasma energy comes out about 1.2 eV (1.6 along a, 0.9 along b and 0.8 along c), which is too rough to count as a value, and the plasmon gets none either.", "Up to 8 eV, the mean ε₂ of the transitions between bands has a local peak of 40 at 1.0 eV. It is already over 1 at 0.3 eV, the lowest energy that is looked at, so no onset is given.", "At 633 nm, depending on the polarisation, it reflects 52% along a, 49% along b and 51% along c, a contrast of 3 points.", "The absorption of a small sphere of it in water has no strong, clear peak between 0.5 and 5 eV, but rises to 43 μm² per μm³ by 5 eV. The sphere's plasmon needs ε₁ near −3.5 and a small ε₂.", "From 6.19 eV to 7.08 eV, ε₁ is negative for one polarisation and positive for another, and that is the widest of several such stretches. But to count as hyperbolic it has to be larger in size than ε₂ in both, and no such range is 0.05 eV wide. Within that stretch it comes nearest at 6.80 eV, where ε is −1.2 + 7.1i along a, 0.89 + 7.2i along b and −1.0 + 8.1i along c."]}, "run_times": {"this_property": ["r²SCAN single point with independent-particle optics (16 atoms, 300 k-points, 133 empty bands): 67 min on 4 vCPUs (AMD EPYC)."]}}